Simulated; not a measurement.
{"material": "HfOsGe", "space_group": "P-62m (189)", "method": "Plane-wave PAW DFT in our DFT code, on a perfect, fully ordered crystal, which may really be disordered, or stable only at another pressure or temperature. The main method, r²SCAN, relaxed it at 0 K within its space group, and searched its primitive cell for a lower electronic or magnetic state. Its Fermi surface is in r²SCAN, PBEsol, LAK (the meta-GGA of Lebeda, Aschebrock and Kümmel), HSE06 and r²SCAN with spin–orbit coupling, all from that structure and any moments, with no further search. Spin–orbit coupling is left out unless it's named. The interpolated bands were cut into sheets at a row of energies, for a thermal mean at 295 K, and Chambers's formula was summed over the electrons' semiclassical orbits on them, without magnetic breakdown. Except in any section on phonons, the scattering isn't calculated. Every state is assumed to have either the same mean free path λ or the same relaxation time, whose size then cancels from the weak-field Hall coefficient. In r²SCAN with spin–orbit coupling the sheets are the program's coarser ones, since the run with the usual ones failed. The Hall tensors for assumed scattering in r²SCAN with spin–orbit coupling, at 295 K, and any bands' parts of them, come instead from further runs, in which our own code summed the weak-field limit of Chambers's formula over the sheets' triangles, with no orbits. Those sheets were cut at the usual accuracy, though in r²SCAN with spin–orbit coupling without the program's optional refinement.", "definitions": "The Hall tensor R is that of E = (R B) × J, and is negative for electrons. Its mean is a third of its trace. The Hall density is 1/|eR|, from that mean, and counts the carriers only for a single round pocket. ρλ is the resistivity times an equal path, and its mean is that of the mean conductivity. The Hall mobility is the size of the mean R over the mean resistivity, so in an anisotropic metal it mixes directions. It's left out where the anisotropy is extreme, or puts it above the mobility for every choice of axes. The ballistic conductance is per area of the named plane. x lies along a, y in the plane of a and b, and z at right angles to both.", "tests": "Our tests, as shares of a Hall tensor's largest component (or of 0.5e-10 m³/C, if that is more), for assumed scattering: in the main method, finer meshes and sheets moved about 4,000 metals' tensors at 0 K by a median 0.3%, about one in 100 by over 10%, and the worst by 56%. Our own sum over the triangles stands in for the orbits where the usual sheets failed, where ρλ differs over tenfold between directions, or where the tensors at 0 and 295 K lie very far apart. In PBEsol, VASP with BoltzTraP2 repeated 131 cells of up to 8 atoms within a median 2.5% for equal paths and 5% for equal times, though a tenth were over about 20% off, and the worst 73%. The finer settings moved the mean transverse magnetoresistance at 100 T nm by a median 0.3% of itself and up to 20%, where it's over 0.001%. HSE06's k-mesh is twice as coarse as the others', and neither it nor the phonons' meshes were tested.", "lab_check": "Our Hall coefficients missed their lab check, which was fixed beforehand for equal paths. In 15 nonmagnetic compounds at room temperature, two of them silicides and none an aluminide, the main method's differed from the measured ones by a median 59%, with one sign wrong, and 5 of 14 elements' signs were wrong too. For equal times the compounds' differed by 57%, with no sign wrong. With the phonons' own scattering they differed by 39%, with no sign wrong, in the 14 that gave a value. Most of the measurements are of films or were read off figures, and three doubtful ones were left out. Other studies of three of our worst misses, which we looked for only afterwards, differ from those used by up to tenfold and lie nearer to ours, so these figures may overstate our errors up to twofold.", "series": ["Crystals in P-62m with 1+2 Ge, 3 Os and 3 X in the primitive cell: Hall coefficients", "Crystals in P-62m with 1+2 Ge, 3 Hf and 3 X in the primitive cell: Hall coefficients", "Crystals in P-62m with 3 Hf, 3 Os and 1+2 X in the primitive cell: Hall coefficients"], "doubts": ["Some of these results are doubtful; see the notes after them."], "with_the_phonons'_scattering": "Its phonons weren't calculated, so its stability is unchecked too.", "Hall_coefficient_at_295_K_for_assumed_scattering_1e-10_m3_C": {"r²SCAN": {"equal_mean_free_paths": {"field along a": -1.28, "field along c": -21.0, "mean": -7.84}, "equal_relaxation_times": {"field along a": 0.888, "field along c": -18.7, "mean": -5.63}}, "PBEsol": {"equal_mean_free_paths": {"field along a": -1.62, "field along c": -21.0, "mean": -8.08}, "equal_relaxation_times": {"field along a": 0.631, "field along c": -19.5, "mean": -6.09}}, "LAK": {"equal_mean_free_paths": {"field along a": -1.38, "field along c": -21.5, "mean": -8.07}, "equal_relaxation_times": {"field along a": 0.797, "field along c": -19.6, "mean": -5.99}}, "HSE06": {"equal_mean_free_paths": {"field along a": -1.54, "field along c": -26.5, "mean": -9.86}, "equal_relaxation_times": {"field along a": 0.769, "field along c": -23.7, "mean": -7.38}}, "r²SCAN with spin–orbit coupling": {"equal_mean_free_paths": {"field along a": -1.5, "field along c": -14.5, "mean": -5.85}, "equal_relaxation_times": {"field along a": -0.031, "field along c": -18.7, "mean": -6.25}}}, "its_mean_for_equal_paths": {"sign": "All 5 methods with a value have it negative, though they share that assumption.", "range_across_methods_1e-10_m3_C": 4.01, "as_percent_of_their_mean_size": 51.0}, "from_that_mean": {"r²SCAN": {"sign": "as of electrons", "Hall_density_1e22_per_cm3": 0.796, "Hall_density_per_atom": 0.13, "Hall_mobility_for_each_nm_of_path_cm2_V_s": 4.89}, "PBEsol": {"sign": "as of electrons", "Hall_density_1e22_per_cm3": 0.772, "Hall_density_per_atom": 0.126, "Hall_mobility_for_each_nm_of_path_cm2_V_s": 5.09}, "LAK": {"sign": "as of electrons", "Hall_density_1e22_per_cm3": 0.773, "Hall_density_per_atom": 0.126, "Hall_mobility_for_each_nm_of_path_cm2_V_s": 5.02}, "HSE06": {"sign": "as of electrons", "Hall_density_1e22_per_cm3": 0.633, "Hall_density_per_atom": 0.103, "Hall_mobility_for_each_nm_of_path_cm2_V_s": 5.95}, "r²SCAN with spin–orbit coupling": {"sign": "as of electrons", "Hall_density_1e22_per_cm3": 1.07, "Hall_density_per_atom": 0.174}}, "by_band_in_r²SCAN_for_equal_paths": {"about": "The bands near the Fermi level, upwards in energy, but for those with next to no part. Two that a screw axis sticks together on a face of the zone count as one.", "bands": [{"percent_of_the_conductivity": 7.7, "part_of_the_mean_Hall_coefficient_1e-10_m3_C": 2.02}, {"percent_of_the_conductivity": 48.7, "part_of_the_mean_Hall_coefficient_1e-10_m3_C": -8.8}, {"percent_of_the_conductivity": 22.1, "part_of_the_mean_Hall_coefficient_1e-10_m3_C": -0.936}, {"percent_of_the_conductivity": 21.4, "part_of_the_mean_Hall_coefficient_1e-10_m3_C": -0.126}]}, "magnetoresistance": {"about": "The rise of the resistivity in a field, in % and to no finer than 0.001, for equal paths. It depends only on the field times the path. A mean is over fields and currents along x, y and z. These values have no lab check.", "transverse_mean": {"r²SCAN": {"100 T nm": 1.2, "1000 T nm": 48.0}, "PBEsol": {"100 T nm": 1.2, "1000 T nm": 49.0}, "LAK": {"100 T nm": 1.2, "1000 T nm": 48.0}, "HSE06": {"100 T nm": 1.1, "1000 T nm": 49.0}, "r²SCAN with spin–orbit coupling": {"100 T nm": 1.9, "1000 T nm": 55.0}}, "longitudinal_mean": {"r²SCAN": {"100 T nm": 0.5, "1000 T nm": 11.0}, "PBEsol": {"100 T nm": 0.53, "1000 T nm": 12.0}, "LAK": {"100 T nm": 0.51, "1000 T nm": 11.0}, "HSE06": {"100 T nm": 0.48, "1000 T nm": 12.0}, "r²SCAN with spin–orbit coupling": {"100 T nm": 0.86, "1000 T nm": 16.0}}, "in_r²SCAN_at_100_T_nm": {"field along x": {"current along x": 0.71, "current along y": 1.8, "current along z": 0.47}, "field along y": {"current along x": 1.8, "current along y": 0.68, "current along z": 0.47}, "field along z": {"current along x": 1.3, "current along y": 1.3, "current along z": 0.097}}}, "Fermi_surface": {"r²SCAN": {"rho_lambda_1e-16_ohm_m2": {"along a": 38.7, "along c": 7.37, "mean": 16.0}, "mean_speed_1e5_m_s": 5.64, "ballistic_conductance_1e15_S_m2": {"(0001)": 0.753, "(10-10)": 0.234, "(11-20)": 0.232, "(10-11)": 0.656}}, "PBEsol": {"rho_lambda_1e-16_ohm_m2": {"along a": 38.1, "along c": 7.33, "mean": 15.9}, "mean_speed_1e5_m_s": 5.31, "ballistic_conductance_1e15_S_m2": {"(0001)": 0.757, "(10-10)": 0.235, "(11-20)": 0.233, "(10-11)": 0.66}}, "LAK": {"rho_lambda_1e-16_ohm_m2": {"along a": 39.1, "along c": 7.38, "mean": 16.1}, "mean_speed_1e5_m_s": 5.73, "ballistic_conductance_1e15_S_m2": {"(0001)": 0.752, "(10-10)": 0.232, "(11-20)": 0.231, "(10-11)": 0.655}}, "HSE06": {"rho_lambda_1e-16_ohm_m2": {"along a": 44.2, "along c": 7.36, "mean": 16.6}, "mean_speed_1e5_m_s": 6.65, "ballistic_conductance_1e15_S_m2": {"(0001)": 0.746, "(10-10)": 0.211, "(11-20)": 0.21, "(10-11)": 0.647}}, "r²SCAN with spin–orbit coupling": {"rho_lambda_1e-16_ohm_m2": {"along a": 41.3, "along c": 7.31, "mean": 16.2}, "mean_speed_1e5_m_s": 5.3, "ballistic_conductance_1e15_S_m2": {"(0001)": 0.753, "(10-10)": 0.221, "(11-20)": 0.22, "(10-11)": 0.655}}}, "at_0_K": {"Hall_coefficient_1e-10_m3_C": {"r²SCAN": {"equal_mean_free_paths": {"field along a": -1.8, "field along c": -23.2, "mean": -8.93}, "equal_relaxation_times": {"field along a": 0.825, "field along c": -19.4, "mean": -5.93}}}, "largest_change_of_a_component_with_finer_meshes_and_sheets_in_r²SCAN": {"equal_mean_free_paths": {"1e-10_m3_C": 0.077, "percent_of_the_largest_component": 0.3}, "equal_relaxation_times": {"1e-10_m3_C": 0.12, "percent_of_the_largest_component": 0.6}}}, "copper_calculated_likewise": {"Hall_coefficient_at_295_K_1e-10_m3_C": {"with_the_phonons'_scattering": {"r²SCAN": -0.399, "PBEsol": -0.389, "RPBE": -0.477}, "equal_mean_free_paths": {"r²SCAN": -0.357, "PBEsol": -0.358, "LAK": -0.35, "HSE06": -0.375}, "equal_relaxation_times": {"r²SCAN": -0.452, "PBEsol": -0.453, "LAK": -0.444, "HSE06": -0.472}}, "transverse_magnetoresistance_at_100_T_nm_percent": {"r²SCAN": 0.027, "PBEsol": 0.027, "LAK": 0.027, "HSE06": 0.028}}, "structure_in_r²SCAN": {"conventional_cell": {"lengths_A": [6.6887, 6.6887, 3.7837], "angles_deg": [90.0, 90.0, 120.0]}, "primitive_vectors_A": [[6.6887, 0.0, 0.0], [-3.3443, 5.7926, 0.0], [0.0, 0.0, 3.7837]], "fractional_sites": [["Hf", 0.4169, 0.0, 0.0], ["Hf", 0.0, 0.4169, 0.0], ["Hf", 0.5831, 0.5831, 0.0], ["Os", 0.7536, 0.0, 0.5], ["Os", 0.0, 0.7536, 0.5], ["Os", 0.2464, 0.2464, 0.5], ["Ge", 0.0, 0.0, 0.0], ["Ge", 0.3333, 0.6667, 0.5], ["Ge", 0.6667, 0.3333, 0.5]]}, "notes_on_the_results": {"doubts": ["In HSE06 the program warned of a possible lower state, with a gap or unpaired spins, though true metals can get that warning too. None was searched for.", "For a field along at least one axis, the Hall coefficient's sign depends on the scattering.", "In r²SCAN its ρλ differs 5.3-fold between directions, so a polycrystal's Hall coefficient can lie far from this mean."]}, "run_times": ["r²SCAN relaxation of the crystal, with a search for lower electronic states, in our DFT code (9 atoms): 259 s on 32 vCPUs (Intel Xeon).", "r²SCAN Fermi sheets at 295 K, with their orbits in a magnetic field, in our DFT code (9 atoms): 158 s on 16 vCPUs (Intel Xeon).", "r²SCAN Fermi sheets at 0 K, with their orbits in a magnetic field, in our DFT code, 2 runs (9 atoms): 37 to 76 s each on 16 vCPUs (AMD EPYC 9755, Intel Xeon).", "PBEsol Fermi sheets at 295 K, with their orbits in a magnetic field, in our DFT code (9 atoms): 88 s on 16 vCPUs (Intel Xeon).", "LAK Fermi sheets at 295 K, with their orbits in a magnetic field, in our DFT code (9 atoms): 150 s on 16 vCPUs (Intel Xeon).", "HSE06 Fermi sheets at 295 K, with their orbits in a magnetic field, in our DFT code (9 atoms): 175 s on 16 vCPUs (Intel Xeon).", "r²SCAN with spin–orbit coupling Fermi sheets at 295 K, with their orbits in a magnetic field, in our DFT code, in which at least one calculation stopped for want of memory: 383 s on 16 vCPUs (Intel Xeon).", "r²SCAN with spin–orbit coupling Fermi sheets at 295 K, with their orbits in a magnetic field, in our DFT code (9 atoms): 161 s on 16 vCPUs (Intel Xeon).", "r²SCAN with spin–orbit coupling Fermi sheets at 295 K, for the sum over their triangles, in our DFT code (9 atoms): 128 s on 16 vCPUs (AMD EPYC)."]}